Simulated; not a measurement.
{"formula": "Mg6PtZn", "space_group": "I4/mmm", "property": "optical response and colour of a metal", "method": {"name": "r²SCAN", "program": "dft", "known_error": "In our tests on 21 metals, its reflectance near 633 nm missed the measured one by 4 percentage points in the median, but by 19 to 28 in copper, TiN and AuAl₂, and in an earlier test by 38 in VN."}, "notes": ["The spectrum is that of independent particles, without local fields or spin–orbit coupling. The free electrons' damping isn't calculated, but taken as 0.1 eV. The transitions between bands are smeared by 0.1 eV, and their lifetimes, which would smooth peaks and dips, are left out.", "A reflectance is a flat surface's at normal incidence, and the colour is that of its mirror reflection in daylight. They and ε are means over polarisations. The film is free-standing and has that mean ε, and the sunlight is AM1.5G. The sphere is far smaller than the wavelength, and a value for a range is a mean over photon energy.", "The lowest plasmon is taken as the first energy at which ε₁ rises through zero with an ε₂ under 2, or under 5 if that zero is sharp. The strongest peak of energy loss can lie far higher. Over 8 eV ε₁ often grazes zero, so the plasmon can be many eV wide, and another zero could have counted. Its energy hasn't been tested against measurement."], "values": {"unscreened_plasma_energy_of_free_electrons_eV": 6.61, "least_unscreened_plasma_energy_over_polarisations_eV": 5.64, "polarisation_of_plasmon_and_onset": "across c", "lowest_plasmon_eV": 11.84, "interband_onset_eV": null, "reflectance_percent": {"450 nm": 80, "550 nm": 82, "633 nm": 82, "650 nm": 82}, "permittivity_at_633_nm": {"ε1": -27, "ε2": 18}, "interband_ε2": {"0.5 eV": 87, "0.75 eV": 46, "1 eV": 49, "1.25 eV": 47, "1.5 eV": 34, "2 eV": 16, "3 eV": 5.5, "5 eV": 2.4}, "plasmonic_quality_−ε1/ε2_at_633_nm": 1.5, "colour_CIELAB": {"L*": 92, "a*": 0, "b*": 2, "C*": 2}, "sunlight_absorbed_by_an_opaque_piece_percent": 19, "daylight_through_a_10_nm_film_percent": 22, "width_of_hyperbolic_range_eV": 0.0, "absorption_of_a_small_sphere_in_water_um2_per_um3": {"400 to 700 nm": 9.9, "700 to 1350 nm": 2.3}, "mean_interband_ε2_from_800_to_2500_nm": 49}, "structure": {"cell": {"a": 4.611, "c": 14.358}, "sites": [["Mg", "4e", 0, 0, 0.2468], ["Mg", "8g", 0, 0.5, 0.1052], ["Pt", "2a", 0, 0, 0], ["Zn", "2b", 0, 0, 0.5]], "relaxed_in": "r²SCAN", "starting_structure": "a calculated one from the Alexandria database"}, "ground_state": {"method": "r²SCAN", "program": "dft", "energy_above_hull_meV_per_atom": 65, "magnetic_order": "none"}, "notes_on_the_results": {"notes": ["The free electrons' plasma energy is 6.61 eV (7.0 across c and 5.6 along c). The plasmon is given for light polarised across c, where the crystal conducts best. With the transitions between bands, the lowest plasmon lies at 11.84 eV, where that polarisation's ε₁ rises through zero and ε₂, with the free electrons' part, is 0.49.", "For light polarised across c, the ε₂ of the transitions between bands is already over 1 at 0.3 eV, the lowest energy that is looked at, so no onset is given. A clear window, in which it stays under 1 just above the plasmon, is looked for only where the plasmon lies under 5 eV.", "At 633 nm, depending on the polarisation, it reflects 81% across c and 85% along c, a contrast of 4 points.", "The absorption of a small sphere of it in water has no strong, clear peak between 0.5 and 5 eV, but rises to 222 μm² per μm³ by 5 eV. The sphere's plasmon needs ε₁ near −3.5 and a small ε₂."]}, "run_times": {"this_property": ["r²SCAN single point with independent-particle optics (8 atoms, 400 k-points, 200-point k-mesh for the optics, 97 bands, k·p interpolation between the k-points): 57 s on 4 vCPUs (AMD EPYC)."]}}